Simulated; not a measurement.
{"formula": "AgIn4AlTe8", "space_group": "P-42m", "property": "phonon spectrum", "method": {"name": "harmonic phonons by finite displacements in r²SCAN+rVV10", "program": "The DFT code for the forces and phonopy 4.13 for the interpolation, with our own scripts for the force constants and sums", "known_error": "In our tests of r²SCAN on insulators without moments, the highest optical frequency at Γ, without any longitudinal shift, was typically 1.3% from the measured one (91 crystals) and the entropy at 298 K 1.2% (62), with nine in ten within about 6 and 4%, but one soft polar mode was 30% too low."}, "notes": ["The force constants are from frozen waves at 6 distinct wavevectors, on a superlattice that is at least 12 Å across.", "The LO–TO splitting is from Born charges and ε∞ found by perturbation theory with r²SCAN.", "The optical frequencies at Γ are without the shift of the longitudinal modes.", "The sums over the modes are given whether or not the crystal survives to each temperature, and leave out anharmonicity and thermal expansion.", "An instability between the calculated wavevectors could be missed, as could a weak one to a uniform strain.", "The Debye temperature is that of a Debye spectrum with the same mean frequency, and can lie far from the usual one, which rests on the sound waves.", "The dispersion's lines are in the reciprocal axes of the conventional cell, and run from Γ up to the wave that doubles the primitive cell. A point with * is interpolated, which is least sure for the lowest branches, and can make a real mode imaginary. At ζ = 0 the longitudinal modes have their shift for that direction.", "The values leave out spin–orbit coupling.", "The remaining notes are on the crystal's structure and ground state.", "r²SCAN+rVV10 puts Cu's and Ag's filled d levels too high, so such a compound's gap is typically 0.6 to 1.1 eV too narrow, and can close.", "With spin–orbit coupling a gap in r²SCAN+rVV10 is usually too narrow, so it needn't be nearer the real one than the gap without."], "structure": {"cell": {"a": 6.226, "c": 12.391}, "sites": [["Ag", "1a", 0, 0, 0], ["In", "4m", 0, 0.5, 0.2494], ["Al", "1b", 0.5, 0.5, 0.5], ["Te", "4n", 0.2373, 0.2373, 0.3963], ["Te", "4n", 0.2709, 0.2709, 0.8852]], "relaxed_in": "r²SCAN+rVV10", "starting_structure": "a calculated one, made by putting other elements into a structure from the Materials Project or the Crystallography Open Database and relaxing it with the learned potential PET-OMat"}, "values": {"has_imaginary_modes": false, "highest_frequency_cm-1": 317, "optical_frequencies_at_gamma_cm-1": [30, 30, 37, 37, 41, 44, 54, 54, 55, 55, 60, 60, 66, 66, 87, 99, 105, 118, 124, 124, 125, 125, 136, 137, 140, 140, 148, 148, 171, 171, 171, 174, 174, 177, 179, 193, 266, 312, 312], "highest_longitudinal_frequency_at_gamma_cm-1": 317, "frequencies_at_zone_boundary_cm-1": {"Z": [20, 20, 24, 24, 32, 35, 36, 36, 47, 50, 50, 54, 54, 62, 62, 65, 65, 86, 102, 106, 121, 123, 124, 124, 126, 135, 135, 140, 140, 147, 147, 171, 171, 174, 174, 174, 174, 191, 193, 273, 312, 312], "M": [23, 23, 26, 30, 30, 30, 38, 38, 40, 48, 51, 51, 55, 55, 63, 69, 71, 98, 114, 114, 115, 123, 124, 124, 126, 136, 136, 139, 142, 142, 155, 171, 172, 172, 175, 175, 176, 182, 182, 261, 316, 316], "A": [23, 23, 30, 31, 37, 37, 37, 39, 41, 48, 48, 53, 53, 55, 58, 63, 72, 103, 111, 114, 114, 124, 124, 126, 126, 133, 133, 139, 142, 142, 155, 171, 172, 172, 176, 177, 177, 181, 181, 261, 315, 315], "X": [32, 34, 35, 36, 41, 42, 42, 50, 51, 53, 53, 60, 63, 63, 66, 66, 69, 90, 96, 107, 111, 111, 117, 122, 127, 132, 134, 141, 142, 158, 158, 168, 169, 170, 170, 176, 176, 182, 184, 256, 314, 317], "R": [32, 33, 39, 39, 42, 44, 46, 47, 52, 53, 55, 56, 61, 63, 64, 67, 68, 90, 96, 106, 110, 112, 119, 122, 127, 132, 134, 141, 142, 158, 158, 167, 167, 171, 172, 176, 177, 182, 183, 257, 314, 317]}, "dispersion_cm-1": {"(ζ, 0, 0)": {"ζ = 0": [0, 0, 0, 30, 30, 37, 37, 41, 44, 54, 55, 55, 55, 60, 61, 66, 66, 87, 99, 105, 118, 124, 125, 125, 126, 135, 137, 139, 144, 148, 149, 171, 171, 172, 174, 177, 179, 183, 193, 266, 312, 317], "ζ = 1/4*": [22, 23, 33, 35, 37, 40, 44, 46, 47, 50, 53, 53, 59, 62, 64, 65, 66, 89, 97, 106, 113, 117, 123, 125, 128, 130, 134, 141, 145, 151, 154, 168, 170, 174, 175, 176, 179, 183, 186, 261, 313, 317], "ζ = 1/2": [32, 34, 35, 36, 41, 42, 42, 50, 51, 53, 53, 60, 63, 63, 66, 66, 69, 90, 96, 107, 111, 111, 117, 122, 127, 132, 134, 141, 142, 158, 158, 168, 169, 170, 170, 176, 176, 182, 184, 256, 314, 317]}, "(ζ, ζ, 0)": {"ζ = 0": [0, 0, 0, 30, 30, 37, 37, 41, 44, 54, 55, 55, 55, 60, 61, 66, 66, 87, 99, 105, 118, 124, 125, 125, 126, 135, 137, 139, 144, 148, 149, 171, 171, 172, 174, 177, 179, 183, 193, 266, 312, 317], "ζ = 1/4*": [21, 31, 33, 36, 37, 41, 42, 44, 47, 52, 54, 56, 57, 59, 60, 63, 70, 92, 100, 111, 112, 117, 122, 123, 129, 130, 133, 141, 148, 149, 153, 170, 173, 173, 174, 175, 179, 179, 184, 260, 314, 317], "ζ = 1/2": [23, 23, 26, 30, 30, 30, 38, 38, 40, 48, 51, 51, 55, 55, 63, 69, 71, 98, 114, 114, 115, 123, 124, 124, 126, 136, 136, 139, 142, 142, 155, 171, 172, 172, 175, 175, 176, 182, 182, 261, 316, 316]}, "(0, 0, ζ)": {"ζ = 0": [0, 0, 0, 30, 30, 37, 37, 41, 45, 54, 54, 55, 55, 60, 60, 66, 66, 88, 99, 105, 118, 124, 124, 125, 125, 135, 137, 139, 139, 148, 148, 171, 171, 171, 174, 174, 177, 192, 193, 273, 312, 312], "ζ = 1/4*": [12, 12, 18, 28, 28, 36, 36, 43, 43, 52, 53, 54, 54, 61, 61, 66, 66, 87, 100, 106, 119, 124, 124, 124, 125, 135, 136, 140, 140, 147, 147, 171, 171, 172, 174, 174, 176, 191, 193, 273, 312, 312], "ζ = 1/2": [20, 20, 24, 24, 32, 35, 36, 36, 47, 50, 50, 54, 54, 62, 62, 65, 65, 86, 102, 106, 121, 123, 124, 124, 126, 135, 135, 140, 140, 147, 147, 171, 171, 174, 174, 174, 174, 191, 193, 273, 312, 312]}}, "density_of_states": {"bin_width_cm-1": 20, "percent_of_modes": [1, 12, 19, 9, 4, 8, 12, 9, 15, 4, 0, 0, 1, 1, 0, 5]}, "mean_frequency_cm-1": 116, "mean_frequency_by_element_cm-1": {"Ag": 79, "In": 114, "Al": 271, "Te": 102}, "debye_temperature_of_the_mean_frequency_K": 222, "widest_gap_cm-1": 63, "branch_groups": [{"branches": 17, "range_cm-1": [0, 72], "kinetic_energy_percent": {"Te": 58, "In": 31}}, {"branches": 14, "range_cm-1": [86, 158], "kinetic_energy_percent": {"Te": 73, "In": 16, "Ag": 10}}, {"branches": 8, "range_cm-1": [167, 193], "kinetic_energy_percent": {"In": 56, "Te": 44}}, {"branches": 1, "range_cm-1": [256, 273], "kinetic_energy_percent": {"Al": 88, "Te": 11}}, {"branches": 2, "range_cm-1": [312, 317], "kinetic_energy_percent": {"Al": 89}}], "zero_point_energy_meV_per_atom": 21.5, "vibrational_free_energy_meV_per_atom": {"50 K": 20, "100 K": 12, "200 K": -18, "298 K": -60, "600 K": -231, "1000 K": -518}, "vibrational_entropy_J_per_K_mol_atoms": {"50 K": 9.6, "100 K": 20.8, "200 K": 35.7, "298 K": 45.2, "600 K": 62.3, "1000 K": 75.0}, "isochoric_heat_capacity_J_per_K_mol_atoms": {"50 K": 12.6, "100 K": 19.4, "200 K": 23.2, "298 K": 24.1, "600 K": 24.7, "1000 K": 24.9}, "isochoric_specific_heat_at_298_K_J_per_g_K": 0.209, "mean_on_site_force_constant_N_per_m": {"Ag": 51, "In": 112, "Al": 127, "Te": 100}, "rms_displacement_along_one_axis_at_298_K_Å": {"Ag": 0.181, "In": 0.131, "Al": 0.127, "Te": 0.13}, "rms_displacement_along_one_axis_at_0_K_Å": {"Ag": 0.054, "In": 0.044, "Al": 0.056, "Te": 0.043}, "rms_displacement_by_axis_at_298_K_Å": {"Ag": {"c": 0.181, "perpendicular to c": 0.182}, "In": {"c": 0.136, "perpendicular to c": 0.128}, "Al": {"c": 0.119, "perpendicular to c": 0.131}, "Te": {"c": 0.124, "perpendicular to c": 0.132}}}, "ground_state": {"method": "r²SCAN+rVV10", "program": "dft", "energy_above_hull_meV_per_atom": 8, "magnetic_order": "none"}, "notes_on_the_results": {"notes": ["The zone's boundary is listed only where a wave doubles the cell. The softest mode there has 63% of its kinetic energy on Te and 28% on In, and moves the atoms mostly perpendicular to c."]}, "run_times": {"this_property": ["r²SCAN+rVV10 single point (14 atoms, 128 k-points): 57 s on 4 vCPUs (AMD EPYC).", "r²SCAN+rVV10 single point, 58 runs: from 24 s (14 atoms, 128 k-points) to 75 s (28 atoms, 64 k-points) on 16 vCPUs (AMD EPYC), summing to 54 min.", "r²SCAN DFPT permittivity and Born charges with their ground state (14 atoms, 75 k-points, 196-point k-mesh for the density and further k-points of its own for the field's response): 2.6 min on 16 vCPUs (AMD EPYC).", "phonopy, phonon spectrum and thermal properties from given force constants (14 atoms): 2 s on 4 vCPUs (AMD EPYC).", "phonopy, phonon density of states from given force constants (14 atoms): 2 s on 4 vCPUs (AMD EPYC).", "phonopy, phonon dispersion from given force constants (14 atoms): 2 s on 4 vCPUs (AMD EPYC).", "Together these used 15 vCPU-hours."]}}